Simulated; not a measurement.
{"formula": "TlCuF3", "space_group": "I4/mcm", "property": "relaxed structure and formation energy", "method": {"name": "r²SCAN", "program": "our DFT code", "known_error": "On oxides and halides in our tests, it missed measured formation enthalpies by 0.07 eV per atom and volumes by 1% on average. Its competing phases and elements may have used any of our builds. Put on one zero, their energies agreed within 0.13 meV per atom in nine of ten, but about one magnetic run in fifty ended in another state."}, "notes": ["A learned potential took the relaxation's first steps, and DFT finished it. No distortion of lower symmetry was looked for, except any that an order of spins or orbitals brings, so the crystal may be unstable against one.", "The values with spin–orbit coupling rest on a further run, with no atom moved and the spins started along c. All the others leave it out. In our tests on six compounds, our DFT code and VASP differed by 0.01 eV per atom on average in the coupling's effect on the formation energy.", "The hull is built from a list of measured and predicted phases of these elements, in the same method. Most of those were relaxed by a learned potential and then loosely by DFT, which in a few left the potential's cell as it was.", "In our tests the cohesive energies of 22 transition metals missed by 0.4 eV per atom on average, and a compound carries its elements' errors in proportion.", "Without spin–orbit coupling, which lowers free atoms of Tl, Pb, Bi and Po, the cohesive energy is too high.", "A label such as F1 counts that element's sites, in the structure's order.", "The formation energy is relative to hcp Tl, fcc Cu and F₂ molecules.", "Its gap is called direct or indirect in the zone of the magnetic cell, which is twice as large as the crystal's primitive cell and folds its bands.", "r²SCAN can choose the wrong magnetic order, or give one to a crystal that really has none."], "caution": "Some of these results are doubtful; see the notes after them.", "values": {"formation_energy_eV_per_atom": -1.91, "energy_above_hull_meV_per_atom": 0, "cohesive_energy_eV_per_atom": 3.63, "band_gap_eV": 1.61, "gap_is_direct": false, "least_direct_gap_eV": 1.68, "density_g_per_cm3": 7.5, "volume_Å3_per_atom": 14.39, "magnetic_order": "antiferromagnetic", "kind_of_order_is_decided_in_this_method": true, "net_moment_μB_per_formula_unit": 0.0, "formation_energy_with_spin_orbit_eV_per_atom": -1.871, "band_gap_with_spin_orbit_eV": 1.6, "dimensions_of_bonding": 3, "is_polar": false, "nearest_neighbours_Å": {"Cu–F": 1.88, "Tl–F": 2.91}, "neighbours": {"Tl": "12 F (8 at 2.91 and 4 at 3.03 Å) [TlF₁₂ cuboctahedron]", "Cu": "6 F (2 at 1.88, 2 at 1.96 and 2 at 2.41 Å) [CuF₆ octahedron, uneven bonds]", "F1": "2 Cu at 1.96 Å (180° apart) and 4 Tl at 3.03 Å", "F2": "2 Cu at 1.88 and 2.41 Å (180° apart) and 4 Tl at 2.91 Å"}, "shortest_distances_of_other_pairs_Å": {"Tl–Cu": 3.61, "Tl–Tl": 3.91, "Cu–Cu": 3.91}, "lowest_mixture_of_other_formulas": [{"formula": "Tl2CuF4", "space_group": "Cmce", "share_of_atoms": 0.7, "formation_energy_eV_per_atom": -1.911, "structure_is_from": "our own calculations"}, {"formula": "CuF2", "space_group": "P2_1/c", "share_of_atoms": 0.3, "formation_energy_eV_per_atom": -1.833, "structure_is_from": "the Materials Project"}], "energy_above_that_mixture_meV_per_atom": -23}, "structure": {"cell": {"a": 6.064, "c": 7.828}, "sites": [["Tl", "4a", 0, 0, 0.25], ["Cu", "4d", 0, 0.5, 0], ["F", "4b", 0, 0.5, 0.25], ["F", "8h", 0.2191, 0.7191, 0]], "relaxed_in": "r²SCAN", "before_relaxation": {"source": "a calculated one from the Alexandria database", "space_group": "I4/mcm", "cell": {"a": 6.242, "c": 7.898}, "sites": [["Tl", "4a", 0, 0, 0.25], ["Cu", "4d", 0, 0.5, 0], ["F", "4b", 0, 0.5, 0.25], ["F", "8h", 0.2141, 0.7141, 0]]}}, "notes_on_the_results": {"notes": ["Through its 12 F, Tl shares faces with 6 Tl and 8 Cu, and corners with 12 Tl. Through its 6 F, Cu shares faces with 8 Tl, and corners with 6 Cu (Cu–F–Cu 180°).", "Another structure of this formula, one from OQMD in space group I4/mmm, lies 8 meV per atom above the crystal.", "The relaxed crystal is itself among the listed phases, one from our own calculations.", "Without a U, the gap in r²SCAN of a compound with moments on an open d shell can be several times too narrow."]}, "run_times": {"relaxation_and_ground_state": ["The learned potential PET-MAD, first guess at the structure, which DFT may not use (10 atoms): 10 s on 4 vCPUs (AMD EPYC).", "Our DFT code, r²SCAN single point, 10 runs: from 10 s (10 atoms, 75 k-points, spin-polarised) to 26 s (20 atoms, 64 k-points, spin-polarised, light settings) on 4 vCPUs, summing to 3.0 min.", "Our DFT code, r²SCAN single point (20 atoms, 64 k-points, spin-polarised, light settings): 15 s on 16 vCPUs (Intel Xeon).", "Our DFT code, r²SCAN relaxation (10 atoms, 5×5×5 k-mesh, spin-polarised, 6 steps): 37 s on 4 vCPUs (Intel Xeon).", "Our DFT code, r²SCAN relaxation, 3 runs (spin-polarised): from 7 s (20 atoms, 150 k-points, 2 steps) to 9 s (10 atoms, 7×7×7 k-mesh, 2 steps) on 16 vCPUs, summing to 24 s.", "Our DFT code, r²SCAN single point with band energies, 4 runs (20 atoms, spin-polarised): from 7 s (150 k-points, bands at 12 k-points) to 17 s (150 k-points, bands at 44 k-points) on 16 vCPUs, summing to 49 s.", "Our DFT code, r²SCAN+SOC single point with band energies (20 atoms, 36 k-points, bands at 15 k-points): 17 s on 16 vCPUs (AMD EPYC).", "Together these used 43 vCPU-minutes."]}}